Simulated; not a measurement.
{"material": "amorphous Zr₆₆Ti₃₄ oxide", "nominal_atomic_percent": {"O": 66.67, "Ti": 11.33, "Zr": 22.0}, "how_its_cells_were_made": "The learned potential PET-MAD-S 1.6 cooled 6 melts of about 100 atoms (starting temperature 3600 to 4100 K) at 79 to 89 K/ps, with its pressure corrected to DFT's, to 45% of their starting temperature, and then to 300 K in a few ps. VASP, in r²SCAN+rVV10 without spin, then relaxed each glass's atoms and volume at 0 K. Springs kept the hot anions from pairing. So fast a quench leaves more disorder than a real glass has, and the composition may really crystallise or unmix.", "cell": "Number 1 of 6. One cell's values scatter about the glass's.", "atoms_in_the_cell": {"O": 66, "Ti": 11, "Zr": 22}, "structure": {"method": "A learned potential's quench, last relaxed in r²SCAN+rVV10 by our DFT code.", "cubic_cell_side_angstrom": 10.666, "positions_angstrom": {"O": [[8.29, 2.64, 8.69], [5.77, 5.55, 8.72], [3.42, 8.57, 7.48], [7.27, 6.66, 0.33], [8.86, 0.9, 3.55], [0.58, 1.96, 7.67], [5.94, 7.63, 3.1], [9.69, 5.87, 4.65], [6.01, 7.61, 6.84], [5.68, 3.24, 7.84], [8.76, 8.68, 1.82], [7.81, 1.09, 6.37], [9.47, 8.63, 4.52], [4.12, 5.7, 3.81], [7.52, 9.87, 9.4], [0.88, 2.9, 0.1], [1.53, 1.76, 4.88], [5.44, 9.08, 1.16], [4.29, 2.65, 5.29], [0.88, 7.59, 2.97], [4.15, 8.32, 4.89], [1.5, 8.84, 5.31], [9.32, 8.09, 9.39], [2.82, 0.3, 7.15], [8.47, 8.99, 6.83], [7.63, 2.88, 1.61], [2.45, 7.78, 9.77], [10.55, 6.7, 0.84], [7.35, 0.22, 0.99], [5.59, 8.21, 9.36], [5.41, 0.19, 6.52], [0.67, 9.64, 0.28], [10.28, 3.28, 2.8], [10.27, 4.3, 7.88], [4.93, 0.9, 2.58], [1.01, 5.25, 9.85], [4.21, 3.4, 0.41], [2.96, 3.46, 3.22], [8.17, 6.03, 8.21], [2.8, 1.19, 1.21], [3.53, 10.59, 4.45], [5.95, 5.2, 1.87], [1.78, 6.03, 4.98], [3.08, 8.42, 2.51], [4.07, 6.57, 0.85], [4.31, 5.71, 6.39], [1.95, 5.39, 1.68], [6.89, 2.7, 4.25], [10.16, 0.49, 5.7], [9.16, 4.62, 10.52], [7.74, 3.77, 6.51], [0.13, 6.79, 7.33], [6.62, 10.18, 3.98], [0.89, 0.91, 2.58], [7.05, 5.57, 4.63], [9.66, 0.97, 0.07], [8.76, 5.35, 2.33], [3.4, 2.61, 8.86], [5.7, 1.3, 10.13], [6.68, 3.86, 10.13], [4.03, 10.28, 9.78], [0.6, 9.82, 7.69], [1.9, 0.83, 9.67], [1.92, 4.1, 6.7], [9.93, 3.28, 5.28], [3.31, 5.11, 8.89]], "Ti": [[5.85, 9.99, 10.28], [3.72, 1.45, 10.3], [7.28, 4.36, 8.23], [10.51, 1.77, 3.82], [7.5, 4.91, 0.89], [5.77, 7.16, 1.3], [0.88, 0.93, 0.55], [4.71, 3.99, 9.32], [2.29, 7.68, 4.22], [1.2, 0.77, 6.48], [3.99, 9.89, 6.18]], "Zr": [[4.79, 9.45, 3.13], [1.56, 3.67, 8.75], [8.28, 10.2, 5.1], [2.94, 1.47, 3.28], [4.28, 6.87, 8.25], [10.45, 8.52, 6.42], [5.54, 6.71, 5.04], [9.6, 7.27, 2.9], [6.03, 2.18, 6.15], [9.97, 6.15, 9.3], [7.68, 1.93, 10.48], [3.29, 4.39, 5.22], [1.94, 7.36, 1.03], [0.14, 4.48, 1.14], [6.91, 1.28, 2.76], [2.23, 9.59, 8.94], [8.37, 4.27, 4.12], [0.23, 5.13, 6.08], [7.39, 8.02, 8.3], [9.18, 9.58, 0.16], [9.3, 2.32, 7.0], [3.9, 4.75, 1.93]]}}, "density": {"method": "The volume that VASP's r²SCAN+rVV10 gave after the learned potential's quench.", "known_error": "It was 4% from the measured density (root mean square) in 45 oxide glasses and dense films.", "g_per_cm3": 4.91}, "thermal_conductivity": {"method": "Calculated by the harmonic theory of Allen and Feldman, in r²SCAN+rVV10 without spin, by our plane-wave PAW DFT code. That relaxed the cell's atoms again at its volume, to 0.003 eV/Å, and found its force constants by perturbation theory, at 500 eV and Γ. They were interpolated to 4×4×4 wavevectors, with the long-ranged forces of the Born charges. A mode's diffusivity sums its couplings to the others by the heat flux, and we gave that sum's delta function a Gaussian's standard deviation of 1.2 meV, which is four spacings of the lower half of the modes. The modes have Bose–Einstein statistics, and the structure is frozen at every temperature. Anharmonicity, the long free paths of sound waves, any electrons' heat and a film's interfaces are left out.", "known_error": "It usually reads low, and it failed its check on films. For about 55 bulk oxide glasses at room temperature, it gave a median 0.8 of the measured value, and 0.65 to 1.1 for eight in ten. About a quarter of those were measured as diffusivities, which we multiplied by our own heat capacities. For 19 oxide and nitride films the median was 0.8 too, but that range was 0.5 to 1.6, and it predicted the changes between one laboratory's films no better than assuming none. In–Zn and In–Ga–Zn oxides read 0.45 to 0.75, and no oxide of Hf or Zr could be checked. Other temperatures are nearly unchecked, and the cold values can be much lower still, as Si₃N₄'s was at 100 K.", "at_300_k_w_per_m_k": 1.09, "along_x_y_and_z_at_300_k_w_per_m_k": [1.16, 1.07, 1.05], "by_temperature_w_per_m_k": {"100 K": 0.497, "150 K": 0.724, "200 K": 0.89, "250 K": 1.01, "300 K": 1.09, "400 K": 1.2, "500 K": 1.26, "600 K": 1.29}}, "dielectric_response": {"method": "Perturbation theory in r²SCAN+rVV10 by our DFT code, on a shifted 2×2×2 mesh, with the ions' part from the harmonic modes at Γ. One soft mode can dominate that part in a cell.", "known_error": "These weren't themselves checked against measurements. In 356 oxide cells both constants were a median 2% above those of a method in VASP, whose static constant erred by about 25% against measured oxides. That one was 1.6 to 1.8 times too high for five of nine films with much La or Zr, and only 0.4 to 0.6 of the four highest measured constants, those of Nb₂O₅, SrTa₂O₆, LaLuO₃ and a bismuth borate.", "electronic_dielectric_constant": 4.9, "static_dielectric_constant": 23.2, "mean_born_charges_e": {"O": -2.59, "Ti": 4.91, "Zr": 5.32}}, "run_times": ["r²SCAN+rVV10 relaxation, perturbation theory with a field and Allen–Feldman sums in our DFT code (99 atoms): 587 s on 16 vCPUs (AMD EPYC)."]}